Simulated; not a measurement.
{"reaction": "[Ru(H₂O)₆]³⁺ + C₆H₁₂NO₄⁻ ⇌ [Ru(C₆H₁₂NO₄)(H₂O)₂]²⁺ + 4 H₂O", "what": "Binding of C₆H₁₂NO₄⁻, to give Ru(III) with 1 × bicinate, at a net charge of +2", "ligand": {"name": "bicinate", "as_a_neutral_molecule": "C₆H₁₃NO₄", "SMILES_without_its_movable_protons,_and_with_its_donors_numbered": "[N:1](CC[O-:4])(CC[O-:5])CC([O-:2])=[O:3]"}, "about": "An equilibrium in water at 25 °C and infinite dilution, of the sort that decides what wet etches, cleans and polishes dissolve and keep in solution. A complex here has one central atom, and is given in its lowest form found, with whatever number of bound waters that has. Ions and ligands are crossed to fill series, so many of these species would really precipitate, polymerise or react further, or form too slowly to be seen, and none of that is considered.", "series": ["Binding of C₆H₁₂NO₄⁻, to give M(III) with 1 × bicinate, at a net charge of +2", "Binding of L, with a charge of −1, to give Ru(III) with 1 × L, at a net charge of +2", "Binding of C₆H₁₂NO₄⁻, to give Ru(III) with n × bicinate, at a net charge of +3 − n"], "method": {"solvent": "There are two models of the water, both inside a continuum. The fuller one gives each solute 12 explicit outer waters, beyond any that are bound to its centre. The other has no outer waters. The continuum has no hydrogen bonds, and hydrates small or highly charged ions too weakly, so without outer waters a reaction that neutralises charge is often too favourable by many powers of ten.", "structures": "The learned potential OrbMol-v2, with a cheap continuum and corrections from DFT, searched the number of bound waters, the donors, the protons' places, the shape and the conformation. The lowest forms were then relaxed in B3LYP-D4 by PySCF, in C-PCM water with SMD's radii, with def2-SVP on H to F, def2-TZVP on heavier atoms (less the main groups' f functions), and diffuse functions on N, chalcogens and halogens. They were ranked by their free energy in ωB97M-V, the main method, less 8 kJ/mol for each bound water, which is our estimate of its gain from outer waters. The lowest was given outer waters, as were any close second and any likely form with one or two more bound waters, which may last only among outer ones. The lowest of those was then taken, by that method and the potential's vibrations, or by DFT's own where those were in doubt. It's used in every method. The model with no outer waters uses the form from which that cluster was begun, which needn't be its own lowest. Except under its clusters, a species is described below as it is with no outer waters.", "outer_waters": "The learned potential searched about 250 arrangements of the outer waters on that form, and B3LYP-D4 relaxed the whole of the likeliest cluster in which the solute keeps its protons and ligands. Its vibrations are from one-sided differences of DFT's forces, less the potential's estimate of their anharmonic error. A solute X has the chemical potential of X(H₂O)₁₂, less that of (H₂O)₁₂ at a twelfth of the liquid's concentration. One minimum so stands for the liquid's many arrangements. Bound waters may come off as it relaxes, which leaves more than 12 outer ones, and those further ones are subtracted at water's own chemical potential. The solute's conformation isn't searched again among the waters, so it may keep an inner hydrogen bond that they would really open. A free ligand, or an ion with only water's ligands, usually has the mean of two or three independent searches. Any CCSD(T) value with outer waters is ωB97M-V's, plus what CCSD(T) changes in the reaction without them, in which each proton is for this counted as H₃O⁺ less H₂O. There is none if a species has another form among the waters.", "free_energies": "All methods share the terms for nuclear motion: a rigid rotor with B3LYP-D4's unscaled harmonic vibrations, from differences of its forces, with Grimme's free-rotor entropy for modes under about 100 cm⁻¹. Small imaginary wavenumbers, which waters' nearly free turns often give, count as real. The terms include the spin's multiplicity and the symmetry number, which for a complex and its clusters is that of its donors on the nearest ideal polyhedron, halved if it's chiral and its ligand isn't. A linear complex has the whole molecule's, if that is larger. Other forms, conformers and orbital degeneracy aren't counted. Solutes are at 1 mol/L, and water is the pure liquid.", "energies": "Final energies are single points by PySCF, in the def2-TZVPD basis with density fitting, in SMD's continuum of water at 25 °C, with SMD18's radii for Br and I and at least 2 Å for each metal. Elements past Kr have def2's scalar-relativistic core potentials, and there is no other relativity, no spin–orbit coupling and no counterpoise correction. The second continuum is C-PCM, with 1.2 times the van der Waals radii (1.32 Å for H, and at least 2.4 Å for metals) and no surface tensions. The values in a vacuum are on the same structures. There most ions with two or more negative charges don't bind their last electrons, which only the basis holds in. Open shells are unrestricted. Several fillings of the centre's open shell were tried where its levels lie close.", "water": "With outer waters, a water molecule's chemical potential is the step from (H₂O)₁₂ to (H₂O)₁₃, by the means of about 16 searches of each. Without them, it's that of one molecule in the continuum, at 55.34 mol/L.", "properties": "Charges, spins and Wiberg's bond orders are of ωB97M-V's orbitals in SMD, in intrinsic atomic orbitals that are built on the free atoms' Hartree–Fock orbitals. The frontier levels are that calculation's too, where the lowest empty one is often a diffuse state, and the dipole is about the centre of mass.", "tests": "Of 464 species that were searched again with twice the starts, 13 came out over 14 kJ/mol lower with outer waters, which is 2.5 powers of ten in a constant, and 13 as much higher. The largest fall was 25 kJ/mol. Of 925 searches of outer waters on ions that had several, 1 ended over 25 kJ/mol above their middle one, or the lower of two. Such a stray is left out, but wouldn't be noticed in a complex with a ligand, which nearly always has only one. In 189 reactions with no outer waters, ωB97M-V/def2-QZVPPD was 2.9 kJ/mol from the main method on average (4.2% of their free energies' mean size). In 189 reactions with no outer waters, ωB97M-V by Psi4 was 0.9 kJ/mol from the main method on average (1.3% of their free energies' mean size).", "runs": "The runs below include those on rival forms, whose warnings needn't apply to the forms that are used."}, "results": [{"model": "with 12 outer waters", "equation": "[Ru(H₂O)₆]³⁺ + C₆H₁₂NO₄⁻ ⇌ [Ru(C₆H₁₂NO₄)(H₂O)₂]²⁺ + 4 H₂O", "known_error": "Against 553 binding constants that were measured, or follow from measured constants, ωB97M-V's values with 12 outer waters were 2.5 powers of ten off on average (50% of their mean size), with a mean error of +1.8. The other methods' average misses were: PBE0-D3(BJ) 3.3, r²SCAN-D4 2.9, CCSD(T) 2.5 (on 131). Between like-charged cases that differ only in the ion or the ligand, the 2741 changes were off by 67% of their measured mean size, and 92% of the 1754 of a power of ten or more had the right sign. Within one oxidation state, the 2708 changes were off by 67% of their measured mean size, and 92% of the 1736 of a power of ten or more had the right sign. The check of ωB97M-V, whose marks were 2 powers of ten, 50% and 85%, was missed. For the 80 with a ligand that we class, like this one, as binding by three or more donors, the mean error was +6.2, with a standard deviation of 4.0. For the 51 with this case's charges, the mean error was +0.3, with a standard deviation of 2.1. Too few have this ion or this ligand to give an error for those.", "scatter": "Independent searches of one solute's outer waters scatter by about 6 kJ/mol, which here is a standard deviation of about 1.3 in the value.", "log₁₀ K of binding": {"ωB97M-V": 17.1, "PBE0-D3(BJ)": 19.7, "r²SCAN-D4": 19.6}, "agreement": "The 3 methods agree in sign, and span 2.6, or 15% of ωB97M-V's value. They share the structures and the model of the water, whose errors aren't in that spread."}, {"model": "with no outer waters", "equation": "[Ru(H₂O)₆]³⁺ + C₆H₁₂NO₄⁻ ⇌ [Ru(C₆H₁₂NO₄)(H₂O)₂]²⁺ + 4 H₂O", "known_error": "Against 553 binding constants that were measured, or follow from measured constants, ωB97M-V's values with no outer waters were 9.3 powers of ten off on average (185% of their mean size), with a mean error of +9.3. The other methods' average misses were: PBE0-D3(BJ) 10.0, r²SCAN-D4 10.1, LC-ωPBE-D3(BJ) 10.4, CCSD(T) 9.1 (on 188). Between like-charged cases that differ only in the ion or the ligand, the 2741 changes were off by 121% of their measured mean size, and 93% of the 1754 of a power of ten or more had the right sign. Within one oxidation state, the 2708 changes were off by 120% of their measured mean size, and 93% of the 1736 of a power of ten or more had the right sign. The check of ωB97M-V, whose marks were 2 powers of ten, 50% and 85%, was missed. For the 80 with a ligand that we class, like this one, as binding by three or more donors, the mean error was +16.8, with a standard deviation of 9.9. For the 51 with this case's charges, the mean error was +10.5, with a standard deviation of 5.4. Too few have this ion or this ligand to give an error for those.", "log₁₀ K of binding": {"ωB97M-V": 32.4, "PBE0-D3(BJ)": 33.0, "r²SCAN-D4": 33.1, "LC-ωPBE-D3(BJ)": 34.1}, "agreement": "The 4 methods agree in sign, and span 1.7, or 5% of ωB97M-V's value. They share the structures and the model of the water, whose errors aren't in that spread.", "in_another_continuum": {"ωB97M-V in C-PCM": 39.5}}], "free_energy's_parts_kJ_per_mol": {"ωB97M-V energy in a vacuum": -1277.5, "ωB97M-V SMD solvation": 1168.4, "B3LYP-D4 nuclear motion, with spin and symmetry": -75.6, "total with no outer waters": -184.7, "ωB97M-V change to the model with outer waters": 86.9, "total with 12 outer waters": -97.8}, "species": [{"species": "[Ru(H₂O)₆]³⁺", "spin": "doublet", "spins_tried": ["doublet"], "ωB97M-V_⟨S²⟩": 0.752, "coordination_number": 6, "shape": "octahedral", "bonds_to_the_centre": [{"donor": "H₂O", "B3LYP-D4_lengths_Å": [2.025, 2.026, 2.033, 2.034, 2.084, 2.084], "ωB97M-V_bond_orders": [0.41, 0.41, 0.41, 0.41, 0.35, 0.35]}], "ωB97M-V_charges_e": {"Ru": 1.47, "H₂O, on average": 0.26}, "ωB97M-V_spin_on_the_centre": 0.92, "most_positive_proton": {"on": "O", "ωB97M-V_charge_e": 0.459, "B3LYP-D4_bond_length_Å": 0.975}, "ωB97M-V_levels_eV": {"highest filled": -10.667, "lowest empty": -1.834}, "ωB97M-V_dipole_D": 0.03, "ωB97M-V_SMD_solvation_energy_kJ_per_mol": -1990.6, "B3LYP-D4_zero_point_energy_kJ_per_mol": 409.2, "symmetry_number": 24, "searched": {"relaxations by the learned potential": 396, "constitutions ranked by DFT": 6, "forms that DFT began to relax": 10}, "its_clusters_with_outer_waters": [{"hydrogen_bonds_given_to_the_outer_waters": 12, "hydrogen_bonds_taken_from_them": 2, "ωB97M-V_charge_on_them_e": 0.99, "B3LYP-D4_bonds_to_the_centre_Å": {"H₂O": [2.018, 2.02, 2.039, 2.05, 2.105, 2.11]}, "ωB97M-V_chemical_potential_less_that_with_no_outer_waters_kJ_per_mol": -108.7}, {"hydrogen_bonds_given_to_the_outer_waters": 12, "hydrogen_bonds_taken_from_them": 2, "ωB97M-V_charge_on_them_e": 0.98, "B3LYP-D4_bonds_to_the_centre_Å": {"H₂O": [2.026, 2.027, 2.041, 2.057, 2.096, 2.103]}, "ωB97M-V_chemical_potential_less_that_with_no_outer_waters_kJ_per_mol": -104.3}, {"hydrogen_bonds_given_to_the_outer_waters": 12, "hydrogen_bonds_taken_from_them": 2, "ωB97M-V_charge_on_them_e": 1.02, "B3LYP-D4_bonds_to_the_centre_Å": {"H₂O": [2.021, 2.027, 2.031, 2.058, 2.094, 2.121]}, "ωB97M-V_chemical_potential_less_that_with_no_outer_waters_kJ_per_mol": -104.6}]}, {"species": "C₆H₁₂NO₄⁻", "spin": "singlet", "the_ligands'_movable_protons_are_on": {"alcohol O": 2}, "most_positive_proton": {"on": "O", "ωB97M-V_charge_e": 0.372, "B3LYP-D4_bond_length_Å": 0.985}, "ωB97M-V_most_negative_donor's_charge_e": -0.76, "ωB97M-V_levels_eV": {"highest filled": -7.805, "lowest empty": 1.123}, "ωB97M-V_dipole_D": 12.23, "ωB97M-V_SMD_solvation_energy_kJ_per_mol": -266.5, "B3LYP-D4_zero_point_energy_kJ_per_mol": 498.7, "symmetry_number": 1, "searched": {"relaxations by the learned potential": 440, "constitutions ranked by DFT": 7, "forms that DFT began to relax": 13}, "its_clusters_with_outer_waters": [{"hydrogen_bonds_given_to_the_outer_waters": 0, "hydrogen_bonds_taken_from_them": 7, "ωB97M-V_charge_on_them_e": -0.53, "ωB97M-V_chemical_potential_less_that_with_no_outer_waters_kJ_per_mol": -14.4}, {"hydrogen_bonds_given_to_the_outer_waters": 0, "hydrogen_bonds_taken_from_them": 7, "ωB97M-V_charge_on_them_e": -0.47, "ωB97M-V_chemical_potential_less_that_with_no_outer_waters_kJ_per_mol": -15.6}, {"hydrogen_bonds_given_to_the_outer_waters": 0, "hydrogen_bonds_taken_from_them": 7, "ωB97M-V_charge_on_them_e": -0.48, "ωB97M-V_chemical_potential_less_that_with_no_outer_waters_kJ_per_mol": -11.0}]}, {"species": "[Ru(C₆H₁₂NO₄)(H₂O)₂]²⁺", "spin": "doublet", "spins_tried": ["doublet"], "ωB97M-V_⟨S²⟩": 0.753, "coordination_number": 6, "shape": "octahedral", "opposite_each_other": ["H₂O and amine N of C₆H₁₂NO₄", "H₂O and carboxyl O of C₆H₁₂NO₄", "alcohol OH of C₆H₁₂NO₄ and alcohol OH of C₆H₁₂NO₄"], "bonds_to_the_centre": [{"donor": "carboxyl O of C₆H₁₂NO₄", "B3LYP-D4_lengths_Å": [1.97], "ωB97M-V_bond_orders": [0.55]}, {"donor": "alcohol OH of C₆H₁₂NO₄", "B3LYP-D4_lengths_Å": [2.04, 2.043], "ωB97M-V_bond_orders": [0.4, 0.4]}, {"donor": "amine N of C₆H₁₂NO₄", "B3LYP-D4_lengths_Å": [2.068], "ωB97M-V_bond_orders": [0.49]}, {"donor": "H₂O", "B3LYP-D4_lengths_Å": [2.116, 2.146], "ωB97M-V_bond_orders": [0.3, 0.27]}], "ωB97M-V_charges_e": {"Ru": 1.31, "C₆H₁₂NO₄": 0.3, "H₂O, on average": 0.19}, "ωB97M-V_spin_on_the_centre": 0.91, "the_ligands'_movable_protons_are_on": {"alcohol O, bound to the centre": 2}, "most_positive_proton": {"on": "O", "ωB97M-V_charge_e": 0.449, "B3LYP-D4_bond_length_Å": 0.974}, "ωB97M-V_levels_eV": {"highest filled": -10.108, "lowest empty": -1.304}, "ωB97M-V_dipole_D": 20.53, "ωB97M-V_SMD_solvation_energy_kJ_per_mol": -965.5, "B3LYP-D4_zero_point_energy_kJ_per_mol": 653.1, "symmetry_number": 1, "searched": {"relaxations by the learned potential": 216, "constitutions ranked by DFT": 32, "forms that DFT began to relax": 9}, "other_forms": [{"form": "[Ru(C₆H₁₂NO₄)(H₂O)₃]²⁺", "spin": "doublet", "shape": "octahedral", "donors": {"amine N of C₆H₁₂NO₄": 1, "alcohol OH of C₆H₁₂NO₄": 1, "carboxyl O of C₆H₁₂NO₄": 1, "H₂O": 3}, "the_ligands'_movable_protons_are_on": {"alcohol O, bound to the centre": 1, "alcohol O": 1}, "free_energy_above_it_with_no_outer_waters_kJ_per_mol": {"ωB97M-V": 0.1, "PBE0-D3(BJ)": -2.0, "r²SCAN-D4": -6.1, "LC-ωPBE-D3(BJ)": 3.5}}], "B3LYP-D4_harmonic_wavenumbers_cm⁻¹": "57i 67 119 131 158 174 190 201 207 222 248 274 299 305 316 372 382 397 400 414 423 449 498 513 516 543 557 567 575 609 618 758 778 839 857 862 882 916 937 959 987 1001 1012 1060 1077 1116 1132 1199 1243 1243 1293 1297 1303 1336 1337 1345 1356 1371 1399 1419 1438 1460 1464 1469 1480 1605 1655 1707 3078 3082 3100 3107 3108 3153 3157 3158 3184 3184 3713 3718 3726 3727 3799 3800", "B3LYP-D4_atoms_Å": "Ru 0.000 0.000 0.000; N 1.680 -0.824 -0.879; C 2.128 0.168 -1.911; C 0.924 0.635 -2.710; O -0.146 1.001 -1.772; C 2.666 -0.997 0.236; C 1.971 -1.646 1.420; O 0.712 -0.933 1.672; C 1.313 -2.140 -1.505; C -0.156 -2.489 -1.342; O -0.889 -1.616 -0.694; O -0.617 -3.527 -1.796; H 2.878 -0.288 -2.576; H 2.590 1.012 -1.385; H 0.509 -0.153 -3.350; H 1.167 1.513 -3.318; H 3.034 0.000 0.508; H 3.515 -1.613 -0.098; H 1.695 -2.691 1.230; H 2.590 -1.588 2.323; H 1.911 -2.948 -1.063; H 1.546 -2.123 -2.578; O -1.818 0.684 0.912; O 0.868 1.747 0.820; H -2.615 0.494 0.389; H 0.314 2.545 0.784; H 0.749 -0.398 2.485; H -1.865 1.632 1.124; H -0.283 1.964 -1.727; H 1.747 2.009 0.499", "forms_compared_with_outer_waters": {"about": "Each is from its own search, and as DFT left it. Their free energies are by ωB97M-V and the learned potential's vibrations, and are unsure by about 10 kJ/mol. ", "forms": [{"form": "[Ru(C₆H₁₂NO₄)(H₂O)₂]²⁺", "spin": "doublet", "shape": "octahedral", "donors": {"amine N of C₆H₁₂NO₄": 1, "alcohol OH of C₆H₁₂NO₄": 2, "carboxyl O of C₆H₁₂NO₄": 1, "H₂O": 2}, "the_ligands'_movable_protons_are_on": {"alcohol O, bound to the centre": 2}, "free_energy_kJ_per_mol": 0}, {"form": "[Ru(C₆H₁₂NO₄)(H₂O)₃]²⁺", "spin": "doublet", "shape": "octahedral", "donors": {"amine N of C₆H₁₂NO₄": 1, "alcohol OH of C₆H₁₂NO₄": 1, "carboxyl O of C₆H₁₂NO₄": 1, "H₂O": 3}, "the_ligands'_movable_protons_are_on": {"alcohol O, bound to the centre": 1, "alcohol O": 1}, "free_energy_kJ_per_mol": 11}]}, "its_clusters_with_outer_waters": [{"hydrogen_bonds_given_to_the_outer_waters": 6, "hydrogen_bonds_taken_from_them": 4, "ωB97M-V_charge_on_them_e": 0.5, "B3LYP-D4_bonds_to_the_centre_Å": {"carboxyl O of C₆H₁₂NO₄": [1.998], "alcohol OH of C₆H₁₂NO₄": [2.004, 2.011], "amine N of C₆H₁₂NO₄": [2.067], "H₂O": [2.094, 2.155]}, "ωB97M-V_chemical_potential_less_that_with_no_outer_waters_kJ_per_mol": -68.7}], "the_first_cluster's_B3LYP-D4_atoms_Å": "Ru 0.000 0.000 0.000; N 1.634 -1.016 -0.754; C 2.146 -0.156 -1.867; C 0.975 0.302 -2.730; O -0.100 0.744 -1.866; C 2.575 -1.137 0.406; C 1.802 -1.582 1.642; O 0.612 -0.769 1.747; C 1.196 -2.358 -1.258; C -0.294 -2.596 -1.111; O -0.980 -1.666 -0.507; O -0.813 -3.628 -1.535; H 2.877 -0.711 -2.475; H 2.649 0.705 -1.412; H 0.588 -0.515 -3.358; H 1.282 1.134 -3.376; H 3.014 -0.147 0.572; H 3.379 -1.852 0.174; H 1.498 -2.639 1.579; H 2.415 -1.441 2.542; H 1.716 -3.156 -0.711; H 1.464 -2.472 -2.316; O -1.768 0.976 0.751; O 1.033 1.738 0.545; H -2.449 1.116 0.035; H 0.424 2.390 0.989; H 0.262 -0.527 2.704; H -2.218 0.481 1.489; H -0.542 1.661 -2.092; H 1.469 2.262 -0.195; O 1.971 3.367 -1.297; H 1.266 4.031 -1.111; H 2.803 3.797 -1.048; O 0.416 2.466 4.103; H 0.532 2.937 4.942; H 1.326 2.290 3.750; O -3.291 -0.644 -2.983; H -3.907 -0.567 -3.727; H -3.410 -1.566 -2.642; O 2.693 1.710 2.820; H 2.241 1.648 1.951; H 3.390 2.372 2.695; O -0.303 4.727 -0.567; H -0.552 5.663 -0.577; H -0.476 4.399 0.345; O -0.372 -0.155 3.957; H -0.168 0.801 4.104; H -1.324 -0.196 3.699; O -3.430 1.418 -1.277; H -4.351 1.663 -1.103; H -3.456 0.633 -1.891; O -1.340 2.872 -2.312; H -1.039 3.581 -1.694; H -2.202 2.547 -1.962; O -2.834 -0.390 2.793; H -2.919 -1.284 2.365; H -3.712 -0.154 3.127; O -2.739 -2.687 1.416; H -2.198 -2.352 0.668; H -3.565 -2.996 1.013; O -0.760 3.329 1.770; H -0.435 3.150 2.684; H -1.362 2.586 1.545; O -3.512 -3.225 -2.087; H -4.044 -3.300 -1.280; H -2.591 -3.435 -1.807"}], "run_times": ["a search by a learned potential (OrbMol-v2, with a cheap continuum), with single points by B3LYP-D4 in C-PCM water in PySCF, 3 runs (3 to 19 atoms): 18 to 195 s each on 8 vCPUs (AMD EPYC).", "relaxation of the likeliest forms by B3LYP-D4 in C-PCM water, in PySCF, 4 runs (19 to 23 atoms): 225 to 863 s each on 8 vCPUs (AMD EPYC, Intel Xeon).", "a search by a learned potential (OrbMol-v2, with a cheap continuum), with single points and forces by B3LYP-D4 in C-PCM water in PySCF (19 atoms): 160 s on 8 vCPUs (Intel Xeon).", "relaxation of the likeliest forms by B3LYP-D4 in C-PCM water, in PySCF (3 atoms): 17 s on 4 vCPUs (AMD EPYC).", "vibrations by B3LYP-D4 in C-PCM water, in PySCF (3 atoms): 5 s on 4 vCPUs (AMD EPYC).", "def2-TZVPD single points in PySCF, in four functionals in SMD water, and in ωB97M-V also in C-PCM and a vacuum, 7 runs (3 to 23 atoms): 11 to 1,092 s each on 4 vCPUs (AMD EPYC, Intel Xeon).", "vibrations by B3LYP-D4 in C-PCM water, in PySCF, 2 runs (19 to 23 atoms): 388 to 516 s each on 16 vCPUs (AMD EPYC).", "a search of outer waters by a learned potential (OrbMol-v2, with a cheap continuum), 8 runs (55 to 69 atoms): 809 to 2,242 s each on 32 vCPUs (AMD EPYC).", "relaxation with outer waters by B3LYP-D4 in C-PCM water, in PySCF, 6 runs (55 to 59 atoms): 736 to 1,447 s each on 16 vCPUs (AMD EPYC, Intel Xeon).", "vibrations with outer waters by B3LYP-D4 in C-PCM water, in PySCF, 21 runs (55 to 66 atoms): 1,477 to 4,677 s each on 32 vCPUs (AMD EPYC, Intel Xeon).", "def2-TZVPD single points in PySCF, in three functionals in SMD water, 3 runs (55 atoms): 1,145 to 2,246 s each on 16 vCPUs (AMD EPYC).", "a search by a learned potential (OrbMol-v2, with a cheap continuum), with single points by B3LYP-D4 in C-PCM water in PySCF (23 atoms): 289 s on 16 vCPUs (AMD EPYC).", "a search by a learned potential (OrbMol-v2, with a cheap continuum), with single points and forces by B3LYP-D4 in C-PCM water in PySCF, 2 runs (23 to 39 atoms): 237 to 4,757 s each on 16 vCPUs (AMD EPYC).", "def2-TZVPD single points in PySCF, in three functionals in SMD water, 5 runs (59 to 69 atoms): 695 to 2,240 s each on 32 vCPUs (AMD EPYC, Intel Xeon).", "relaxation of the likeliest forms by B3LYP-D4 in C-PCM water, in PySCF (39 atoms): 3,074 s on 16 vCPUs (Intel Xeon).", "def2-TZVPD single points in PySCF, in four functionals in SMD water, and in ωB97M-V also in C-PCM and a vacuum, 4 runs (30 to 39 atoms): 1,516 to 2,360 s each on 8 vCPUs (AMD EPYC, Intel Xeon).", "vibrations by B3LYP-D4 in C-PCM water, in PySCF, 2 runs (30 to 33 atoms): 1,358 to 1,493 s each on 32 vCPUs (AMD EPYC).", "relaxation with outer waters by B3LYP-D4 in C-PCM water, in PySCF, 2 runs (66 to 69 atoms): 1,741 to 2,115 s each on 32 vCPUs (AMD EPYC)."]}